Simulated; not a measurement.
{"formula": "Nb4InB2S", "space_group": "P-6m2", "property": "optical response and colour of a metal", "method": {"name": "r²SCAN", "program": "dft", "known_error": "In our tests on 21 metals, its reflectance near 633 nm missed the measured one by 4 percentage points in the median, but by 19 to 28 in copper, TiN and AuAl₂, and in an earlier test by 38 in VN."}, "notes": ["The spectrum is that of independent particles, without local fields or spin–orbit coupling. The free electrons' damping isn't calculated, but taken as 0.1 eV. The transitions between bands are smeared by 0.1 eV, and their lifetimes, which would smooth peaks and dips, are left out.", "A reflectance is a flat surface's at normal incidence, and the colour is that of its mirror reflection in daylight. They and ε are means over polarisations. The film is free-standing and has that mean ε, and the sunlight is AM1.5G. The sphere is far smaller than the wavelength, and a value for a range is a mean over photon energy.", "The lowest plasmon is taken as the first energy at which ε₁ rises through zero with an ε₂ under 2, or under 5 if that zero is sharp. The strongest peak of energy loss can lie far higher. Over 8 eV ε₁ often grazes zero, so the plasmon can be many eV wide, and another zero could have counted. Its energy hasn't been tested against measurement."], "structure": {"cell": {"a": 3.313, "c": 12.948}, "sites": [["Nb", "2g", 0, 0, 0.3684], ["Nb", "2h", "1/3", "2/3", 0.1838], ["In", "1a", 0, 0, 0], ["B", "2i", "2/3", "1/3", 0.2723], ["S", "1d", "1/3", "2/3", 0.5]], "relaxed_in": "r²SCAN", "starting_structure": "a calculated one from the Open Quantum Materials Database"}, "values": {"unscreened_plasma_energy_of_free_electrons_eV": 3.33, "least_unscreened_plasma_energy_over_polarisations_eV": 3.21, "polarisation_of_plasmon_and_onset": "none, as they are those of the mean ε", "lowest_plasmon_eV": 20.12, "interband_onset_eV": null, "reflectance_percent": {"450 nm": 49, "550 nm": 47, "633 nm": 48, "650 nm": 48}, "permittivity_at_633_nm": {"ε1": 7.2, "ε2": 19}, "interband_ε2": {"0.5 eV": 30, "0.75 eV": 25, "1 eV": 34, "1.25 eV": 28, "1.5 eV": 24, "2 eV": 19, "3 eV": 18, "5 eV": 12}, "colour_CIELAB": {"L*": 74, "a*": 2, "b*": -1, "C*": 2}, "sunlight_absorbed_by_an_opaque_piece_percent": 48, "daylight_through_a_10_nm_film_percent": 24, "width_of_hyperbolic_range_eV": 0.0, "absorption_of_a_small_sphere_in_water_um2_per_um3": {"400 to 700 nm": 11, "700 to 1350 nm": 5.0}, "mean_interband_ε2_from_800_to_2500_nm": 29}, "ground_state": {"method": "r²SCAN", "program": "dft", "energy_above_hull_meV_per_atom": 0, "magnetic_order": "none"}, "notes_on_the_results": {"notes": ["The free electrons' plasma energy is 3.33 eV (3.4 across c and 3.2 along c). The mean ε₁ first rises through zero at 0.62 eV, but with an ε₂ of 32 that is too damped to count as a plasmon. The lowest zero that is sharp, or has little loss, is the plasmon at 20.12 eV.", "Up to 8 eV, the mean ε₂ of the transitions between bands has a local peak of 34 at 1.0 eV. It is already over 1 at 0.3 eV, the lowest energy that is looked at, so no onset is given. A clear window, in which it stays under 1 just above the plasmon, is looked for only where the plasmon lies under 5 eV.", "At 633 nm, depending on the polarisation, it reflects 47% across c and 50% along c, a contrast of 3 points.", "The absorption of a small sphere of it in water has no strong, clear peak between 0.5 and 5 eV, but rises to 42 μm² per μm³ by 5 eV. The sphere's plasmon needs ε₁ near −3.5 and a small ε₂.", "From 4.41 eV to 4.96 eV, ε₁ is negative for one polarisation and positive for another, and that is the widest of several such stretches. But to count as hyperbolic it has to be larger in size than ε₂ in both, and no such range is 0.05 eV wide. Within that stretch it comes nearest at 4.68 eV, where ε is 0.52 + 13i across c and −1.1 + 12i along c."]}, "run_times": {"this_property": ["r²SCAN single point with independent-particle optics (8 atoms, 676 k-points, 58 empty bands): 35 min on 4 vCPUs (AMD EPYC)."]}}